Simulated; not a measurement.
{"formula": "GeO", "space_group": "Pca2_1", "property": "point defect", "of": {"defect": "C on O's site"}, "method": {"name": "HSE06 supercell at one k-point, with the atoms held where r²SCAN+rVV10 left them after a search in PBEsol, and corrected for its size", "program": "VASP 6.6.1, with our DFT code for the band gap and the permittivities, and pydefect 0.10.1 for the correction", "known_error": "Only two deep acceptors' levels were checked, which were 0.06 and 0.13 eV deeper than measured; it binds localised holes less deeply than our study in r²SCAN, by up to 2 eV in the widest gaps."}, "notes": ["Charges from 0 to −2 were calculated, in a supercell of 64 atoms whose images lie 10.5 Å apart. There, at one mean-value k-point, away from Γ, VASP relaxed nine defect structures with PBEsol, and then, with r²SCAN+rVV10, the best at each charge that the defect held. A relaxation stops, often at its first step in the second functional, once it is predicted to gain under 4 meV more in the first or 8 meV in the second, and that gain is counted. One that runs out of steps may have up to 50 meV left. The size correction (after Kumagai and Oba) uses a static permittivity of 8.1 to 11.7 by axis.", "Only the nearest neighbours are listed, so longer bonds may be left out.", "The remaining notes are on the crystal's structure and ground state.", "The gap in r²SCAN+rVV10 is typically 20 to 30% too narrow, by our tests."], "caution": "Some of these results are doubtful; see the notes after them.", "structure": {"cell": {"a": 5.054, "b": 5.268, "c": 4.739}, "sites": [["Ge", "4a", 0.0372, 0.22, 0], ["O", "4a", 0.1232, 0.0951, 0.369]], "relaxed_in": "r²SCAN+rVV10", "starting_structure": "a guess, made by putting other elements into another crystal's structure, and relaxing or resizing it with learned potentials"}, "values": {"host_band_gap_eV": 2.71, "stable_charges": [0, -1, -2], "further_charges_may_be_stable": true, "transition_levels": [{"charges": "0/-1", "above_valence_band_eV": null, "below_conduction_band_eV": null}, {"charges": "-1/-2", "above_valence_band_eV": 1.21, "below_conduction_band_eV": 1.5}]}, "ground_state": {"method": "r²SCAN+rVV10", "program": "our DFT code", "energy_above_hull_meV_per_atom": 170, "magnetic_order": "none"}, "notes_on_the_results": {"notes": ["VASP then ran HSE06 on three of the defect's structures and on the perfect cell, with the atoms held. Those are the states that were stable in r²SCAN or might become so, and the hybrid hasn't tested any other charge. The valence-band top is the perfect cell's highest level, moved by r²SCAN's step from its k-point to the true top, and the gap of 2.7 eV is HSE06's by our DFT code.", "As the Fermi level rises through the gap, the defect's charge goes from 0 to −1, then −2. (0/−1) isn't settled: at a charge of 0, a further hole may well be held like the one before it, but this method can't show by how much. (−1/−2) lies 1.21 eV above the valence-band top and 1.50 eV below the conduction-band bottom. It isn't known whether the defect can turn positive.", "Counting from the valence-band top, the study from r²SCAN+rVV10's energies, in the same gap, has (0/−1) not settled; (−1/−2) at 1.37 eV. That study's energy at a charge of −1 isn't plain r²SCAN's, whose self-interaction tends to spread a carrier. The trapped hole's energy is taken from its orbital, as calculated in the same structure without that carrier.", "At a charge of −2, it has 4 Ge at 1.96 to 2.12 Å, where O had 3 Ge at 1.92 to 1.95 Å, and lies 0.3 Å off the site, and one Ge atom has moved 0.8 Å towards the defect's site. At a charge of −1, with one unpaired electron and 56% of the atoms' spin on one C and one Ge, it has 4 Ge at 1.98 to 2.23 Å, where O had 3 Ge at 1.92 to 1.95 Å, and lies 0.3 Å off the site.", "With self-interaction taken out, the study in r²SCAN traps a hole 1.37 eV from the valence-band top, at a charge of −1. Methods can differ by half an eV or more on such a carrier, even on one structure.", "HSE06 often makes so wide a gap too narrow, by a few tenths of an eV or, in the widest, by over 2 eV, so levels may lie further from one edge or both than is given, and one just inside the true gap may be missed."]}, "run_times": {"this_property": ["Our DFT code, r²SCAN single point, 2 runs (8 atoms): 8 s (96 k-points) and 16 s (300 k-points) on 4 vCPUs (AMD EPYC).", "Our DFT code, r²SCAN single point with band energies, 2 runs (8 atoms, 96 k-points): 10 s (bands at 21 k-points) and 19 s (bands at 114 k-points) on 4 vCPUs (AMD EPYC).", "Our DFT code, HSE06 single point with band energies (8 atoms, 5×5×5 k-mesh, bands at 2 k-points): 34 s on 16 vCPUs (AMD EPYC).", "Our DFT code, r²SCAN single point with band energies (8 atoms, 192 k-points, bands at 4 k-points): 9 s on 4 vCPUs (AMD EPYC).", "Our DFT code, r²SCAN DFPT Γ-point phonons, permittivity and Born charges with their ground state (8 atoms, 108 k-points, further k-points of its own for the field's response): 20 s on 16 vCPUs (AMD EPYC).", "pydefect, finite-size charge corrections, 17 runs: 2 to 4 s each on 4 vCPUs (AMD EPYC), summing to 45 s.", "Its runs, timed or not, include those on the perfect crystal, and the semilocal search for the defect's structures."]}}